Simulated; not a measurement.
{"formula": "MnPtCuZn", "space_group": "F-43m", "property": "magnetic moments under pressure", "method": {"name": "r²SCAN, from cells of slightly less and more volume with the shape and atoms relaxed, at 0 K", "program": "dft", "known_error": "In our tests of r²SCAN on three strongly magnetic metals, the net moment's fall with pressure was within 12% of the measured one in two of them, but three times too small in YFe₂, and in 29 crystals whose d ln m/d ln V was 1 or more, another meta-GGA found no magnetic order in half, and typically differed by a factor of two in the rest."}, "notes": ["The values leave out spin–orbit coupling.", "The remaining notes are on the crystal's structure and ground state.", "r²SCAN can give a metal moments that are too large, or that the real one lacks, and can choose the wrong order."], "caution": "Some of these results are doubtful; see the notes after them.", "values": {"log_moment_slope_with_log_volume": 0.39, "hydrostatic_bulk_modulus_GPa": 151}, "structure": {"cell": {"a": 6.049}, "sites": [["Mn", "4a", 0, 0, 0], ["Pt", "4c", 0.25, 0.25, 0.25], ["Cu", "4d", 0.75, 0.75, 0.75], ["Zn", "4b", 0.5, 0.5, 0.5]], "relaxed_in": "r²SCAN", "starting_structure": "a calculated one from the Open Quantum Materials Database"}, "ground_state": {"method": "r²SCAN", "program": "dft", "energy_above_hull_meV_per_atom": 45, "magnetic_order": "antiferromagnetic"}, "notes_on_the_results": {"notes": ["With 2% less and more volume (steps of 0.02 in ln V), and the shape and atoms relaxed, in the same magnetic order, the pressure changes by +3.17 and −2.87 GPa, which is a bulk modulus of 151 GPa.", "The integral of the spin density's size, which is 1.14 μB per atom, changes by −0.81% when squeezed and by +0.77% when stretched, so d ln m/d ln V is 0.39.", "Its elastic constants didn't settle whether the structure is mechanically stable, and these results are for it with its symmetry kept.", "The remaining notes are on the crystal's structure and ground state.", "In its magnetic order, a distortion shifts atoms by up to 0.02 Å, which is averaged out in the structure that is given."]}, "run_times": {"this_property": ["r²SCAN relaxation in a fixed cell, 5 runs (8 atoms, 864 k-points, spin-polarised): from 22 s (2 steps) to 38 s (4 steps) on 16 vCPUs (Intel Xeon), summing to 2.4 min."]}}